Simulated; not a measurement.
{"formula": "Sr3GaIrO7", "space_group": "Cm", "property": "band gap", "method": {"name": "HSE06, without phonons or spin–orbit coupling", "program": "dft", "known_error": "In our tests HSE06 and r²SCAN disagreed on which magnets are half-metals, as on Co₂MnSi and Co₂FeSi, and we have no test of one spin's gap against measurement."}, "notes": ["HSE06 exaggerates a metal's splitting of the spins, and can make a half-metal of one that really has no such gap, or no moments.", "The calculation keeps the crystal's symmetry, so it could miss a gap that needs orbitals or charges to order, or atoms to pair.", "Spin–orbit coupling, which is left out, can open a gap in a partly filled 4d or 5d shell.", "An atomic sphere holds only a third to three quarters of a 4d or 5d ion's spin.", "The remaining notes are on the crystal's structure and ground state.", "Without a U, r²SCAN can turn an insulating oxide or halide with moments into a metal.", "The magnetic orders were compared without spin–orbit coupling, which is strong on Ir, and can change which is lowest.", "r²SCAN can give a metal moments that are too large, or that the real one lacks, and can choose the wrong order."], "caution": "The crystal's structure or ground state is in some doubt; see the notes after the results.", "structure": {"cell": {"a": 21.516, "b": 3.88, "c": 7.703, "beta": 100.3}, "sites": [["Sr", "2a", 0, 0, 0], ["Sr", "2a", 0.0004, 0, 0.5053], ["Sr", "2a", 0.1664, 0, 0.086], ["Sr", "2a", 0.1699, 0, 0.5874], ["Sr", "2a", 0.3715, 0, 0.6877], ["Sr", "2a", 0.3728, 0, 0.19], ["Ga", "2a", 0.5749, 0, 0.291], ["Ga", "2a", 0.5753, 0, 0.7894], ["Ir", "2a", 0.781, 0, 0.3923], ["Ir", "2a", 0.7812, 0, 0.8942], ["O", "2a", 0.0867, 0, 0.2975], ["O", "2a", 0.0871, 0, 0.7948], ["O", "2a", 0.2852, 0, 0.3947], ["O", "2a", 0.2856, 0, 0.8959], ["O", "2a", 0.484, 0, 0.2518], ["O", "2a", 0.4844, 0, 0.7381], ["O", "2a", 0.5831, 0, 0.0442], ["O", "2a", 0.5918, 0, 0.5486], ["O", "2a", 0.6915, 0, 0.3208], ["O", "2a", 0.6916, 0, 0.8764], ["O", "2a", 0.7659, 0, 0.6356], ["O", "2a", 0.7987, 0, 0.152], ["O", "2a", 0.8762, 0, 0.4604], ["O", "2a", 0.8768, 0, 0.9215]], "relaxed_in": "r²SCAN", "starting_structure": "a calculated one, made by putting other elements into a structure from the Materials Project or the Crystallography Open Database and relaxing it with the learned potential PET-OMat"}, "values": {"band_gap_eV": 0.0, "gap_of_one_spin_eV": 1.44, "sizes_of_the_largest_moments_within_atomic_spheres_μB": {"Ir": 0.82, "O": 0.28}}, "ground_state": {"method": "r²SCAN", "program": "dft", "energy_above_hull_meV_per_atom": 55, "band_gap_eV": 0.0, "band_gap_with_spin_orbit_eV": 0.0, "magnetic_order": "ferromagnetic", "kind_of_order_is_decided_in_this_method": false}, "notes_on_the_results": {"notes": ["It is a half-metal in HSE06: the majority spin has a gap of 1.44 eV, with the Fermi level about 0.8 eV above the gap's lower edge.", "In r²SCAN it isn't a half-metal.", "The remaining notes are on the crystal's structure and ground state.", "The crystal's relaxation began in space group I4mm with 12 atoms in the primitive cell, and didn't keep that symmetry.", "The magnetic order is undecided, since an order that lay near or below parallel spins in rougher runs has no final run on this structure.", "By the formula's charges, its Ir has four 5d electrons, and in an octahedron spin–orbit coupling usually leaves such an ion with no moment (J = 0). So the real crystal may well have no moments on Ir, and no order of them. In our tests K₂OsBr₆ and Ba₂YIrO₆ kept their moments even with the coupling, though both are really non-magnetic (Warzanowski et al., doi:10.1103/PhysRevB.108.125120, 2023; and Hammerath et al., arXiv:1707.06027, 2017)."]}, "run_times": {"this_property": ["HSE06 single point with band energies (24 atoms, 64 k-points, bands at 10 k-points, spin-polarised): 2.8 min on 16 vCPUs (AMD EPYC).", "HSE06 single point with band energies (24 atoms, 64 k-points, bands at 10 k-points, spin-polarised): 2.4 min on 32 vCPUs (AMD EPYC).", "PBEsol+U single point, 5 runs (24 atoms, 10 k-points, spin-polarised): 16 to 28 s each on 4 vCPUs, summing to 98 s.", "PBEsol+U search for the lowest filling of the orbitals (24 atoms, 10 k-points, spin-polarised, light settings): 5.4 min on 4 vCPUs (AMD EPYC).", "Together these used 2.5 vCPU-hours."]}}